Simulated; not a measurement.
{"material": "amorphous Ti₀.₈Al₀.₂O₁.₉ on InGaAs₂", "family": "amorphous insulators on silicon, germanium and other cubic channels", "design": {"channel": "InGaAs2", "host": "Ti", "guest": "Al", "share": 0.2, "nitrogen": 0}, "what": "one cell of amorphous Ti₀.₈Al₀.₂O₁.₉", "formula": "Al8Ti32O76", "method": "Quenched from the melt with the learned potential PET-MAD, which also gave the vibrations, and relaxed with its cell in r²SCAN (our DFT code). The gap with vibrations is from one snapshot, so its difference from the gap at rest is noisy. A gap is at Γ. It passes over one filled level for every 20 anions, and up to as many empty ones that are spread over fewer than ten atoms. Our DFT code is version 0.2.0, and VASP is version 6.6.1, in our patched build r10. PET-MAD gives forces in two ways, as the gradient of its energy and by a quicker direct prediction, which needn't agree with it. This cell was quenched with the gradient, and the glasses in the method's own check against measurements with the direct forces. The optical permittivity is from r²SCAN in VASP.", "check_against_measurements": {"summary": "This method failed its check, against internal photoemission from one group on 12 channels and photoemission from seven groups on silicon. Between channels, a change in the insulator's conduction edge over the channel's valence edge was 0.68 eV off (root mean square), where 0.5 was allowed and predicting no change gives 0.70. A change of insulator was 0.69 eV off for electrons, against 0.64, and 0.87 for holes, against 0.92. Without silica, both were about twice as far off as predicting no change. Against internal photoemission, the conduction edges of insulators other than silica lay 0.5 eV too low on silicon, on average, and 0.5 eV too high on germanium. Barriers for holes were 0.7 eV too high on average, and Al₂O₃'s and HfO₂'s on silicon 0.9 to 2.3 eV too high. Nine of the alloy channels weren't compared, SiGe among them. The channel's gap, which the barrier for electrons subtracts, is unchecked, as are the density, the permittivity and the bonds.", "properties": {}}, "caveats": ["By our own rule, a cell is partly crystallised if its cations' strongest Bragg peak is over half a perfect crystal's. Glassy ones have 0.15 to 0.4 of it, and some lie between.", "The hybrid's gaps of these glasses can miss those of real films by about 2 eV either way. Silica's is 9.9 eV against a measured 8.9 (Afanas'ev and Stesmans, 2000)."], "quench_ps": 14.7, "partly_crystallised": false, "density_g_cm3": 3.261, "optical_permittivity_zz": 4.29, "gap_ev": {"r2scan": 3.328, "hse06": 4.547, "dielectric_dependent_pbe0": 5.149, "dielectric_dependent_pbe0_with_vibrations": 4.907}, "cations": {"Al": {"anions_around": 4.5, "median_bond_angstrom": 1.806}, "Ti": {"anions_around": 5.406, "median_bond_angstrom": 1.925}}, "largest_force_left_ev_angstrom": 0.044, "structure_from_learned_potential": {"lattice_angstrom": [[11.51, 0.0, 0.0], [0.0, 11.51, 0.0], [0.0, 0.0, 11.51]], "sites_fractional": [["O", 0.9433, 0.5385, 0.473], ["Al", 0.6256, 0.1315, 0.6797], ["O", 0.3496, 0.6105, 0.2452], ["O", 0.4615, 0.2449, 0.2206], ["Ti", 0.0987, 0.0468, 0.5504], ["O", 0.1193, 0.6251, 0.1421], ["Ti", 0.8752, 0.7564, 0.3822], ["O", 0.6538, 0.8804, 0.1769], ["Ti", 0.5712, 0.9297, 0.8159], ["O", 0.4998, 0.4224, 0.8238], ["O", 0.9593, 0.7877, 0.5296], ["Ti", 0.1886, 0.6512, 0.277], ["O", 0.1038, 0.392, 0.0581], ["Ti", 0.7306, 0.0067, 0.2429], ["O", 0.4112, 0.0999, 0.4134], ["O", 0.9586, 0.969, 0.9193], ["Ti", 0.6868, 0.6693, 0.7466], ["Ti", 0.4897, 0.1025, 0.2774], ["O", 0.4246, 0.9777, 0.2052], ["Ti", 0.4249, 0.1122, 0.9003], ["O", 0.1669, 0.9039, 0.5896], ["O", 0.2261, 0.1483, 0.5535], ["O", 0.2827, 0.1652, 0.884], ["O", 0.3085, 0.7524, 0.7178], ["O", 0.1437, 0.3425, 0.7911], ["Ti", 0.5134, 0.989, 0.5113], ["O", 0.6677, 0.5765, 0.8801], ["O", 0.1773, 0.9905, 0.7909], ["Ti", 0.0963, 0.5202, 0.5171], ["O", 0.2898, 0.3965, 0.2282], ["O", 0.659, 0.5586, 0.1173], ["Ti", 0.8478, 0.3483, 0.01], ["O", 0.7014, 0.9809, 0.9085], ["O", 0.299, 0.5379, 0.7199], ["O", 0.4648, 0.475, 0.067], ["O", 0.803, 0.7888, 0.7563], ["O", 0.4952, 0.9817, 0.979], ["Ti", 0.9379, 0.8241, 0.6808], ["Ti", 0.585, 0.4673, 0.9518], ["O", 0.1179, 0.5837, 0.9019], ["O", 0.3072, 0.3804, 0.944], ["Ti", 0.5118, 0.8897, 0.1108], ["Ti", 0.8234, 0.9016, 0.9689], ["O", 0.3699, 0.3435, 0.4523], ["Al", 0.9678, 0.0319, 0.3294], ["Al", 0.1781, 0.267, 0.6531], ["Ti", 0.8943, 0.2189, 0.5795], ["O", 0.8619, 0.9103, 0.3253], ["O", 0.0551, 0.1631, 0.9382], ["O", 0.9049, 0.5161, 0.0569], ["O", 0.6924, 0.5035, 0.454], ["Al", 0.3358, 0.6401, 0.6066], ["O", 0.9054, 0.3633, 0.6546], ["O", 0.9703, 0.1171, 0.47], ["Ti", 0.0435, 0.0551, 0.8079], ["Al", 0.1531, 0.3341, 0.1941], ["O", 0.5166, 0.4547, 0.2926], ["O", 0.5786, 0.7837, 0.8272], ["O", 0.5774, 0.1451, 0.8259], ["O", 0.8379, 0.9877, 0.1007], ["Al", 0.3783, 0.2106, 0.5313], ["Ti", 0.2941, 0.9073, 0.7015], ["O", 0.7838, 0.5633, 0.6679], ["Ti", 0.6562, 0.1611, 0.9861], ["Ti", 0.8238, 0.4725, 0.5485], ["O", 0.9664, 0.9813, 0.6768], ["O", 0.0576, 0.7693, 0.7662], ["O", 0.0446, 0.7174, 0.3479], ["O", 0.9236, 0.2581, 0.1185], ["O", 0.5168, 0.1629, 0.5821], ["O", 0.8213, 0.7528, 0.0178], ["O", 0.7775, 0.3922, 0.2432], ["O", 0.9234, 0.3791, 0.8835], ["Ti", 0.9551, 0.1033, 0.0627], ["Ti", 0.3863, 0.327, 0.1114], ["O", 0.3826, 0.9426, 0.5753], ["O", 0.5851, 0.6548, 0.3044], ["O", 0.8433, 0.1297, 0.2896], ["O", 0.4107, 0.9811, 0.7894], ["O", 0.1835, 0.6608, 0.5626], ["Ti", 0.3485, 0.4033, 0.7894], ["O", 0.0407, 0.3202, 0.295], ["Ti", 0.8858, 0.2881, 0.2959], ["Al", 0.0064, 0.4112, 0.7612], ["O", 0.3346, 0.2891, 0.6756], ["Ti", 0.1328, 0.809, 0.4534], ["O", 0.2387, 0.2317, 0.104], ["Ti", 0.149, 0.6417, 0.7634], ["O", 0.6438, 0.1094, 0.1388], ["O", 0.4806, 0.2215, 0.0035], ["O", 0.4695, 0.7401, 0.0887], ["O", 0.8264, 0.6504, 0.262], ["Ti", 0.3681, 0.4711, 0.372], ["O", 0.1283, 0.3763, 0.5564], ["O", 0.4162, 0.5939, 0.4849], ["Ti", 0.8017, 0.6275, 0.1096], ["O", 0.7448, 0.736, 0.4623], ["O", 0.6814, 0.3428, 0.9906], ["O", 0.8088, 0.1793, 0.9638], ["O", 0.0327, 0.062, 0.1868], ["Ti", 0.4873, 0.6097, 0.1752], ["O", 0.6207, 0.0413, 0.3596], ["O", 0.0889, 0.9625, 0.4032], ["Al", 0.0614, 0.5364, 0.0353], ["O", 0.0468, 0.1738, 0.6761], ["O", 0.5375, 0.8413, 0.4545], ["Ti", 0.6677, 0.5013, 0.2997], ["O", 0.5795, 0.6701, 0.63], ["O", 0.7675, 0.1678, 0.6464], ["O", 0.0469, 0.5418, 0.69], ["Ti", 0.1818, 0.2742, 0.9548], ["O", 0.1937, 0.5256, 0.3819], ["O", 0.2489, 0.7818, 0.3582], ["Ti", 0.5874, 0.6965, 0.4689], ["O", 0.8418, 0.3119, 0.4567], ["O", 0.6094, 0.9764, 0.6573]]}, "structure_after_r2scan": {"lattice_angstrom": [[11.303, -0.023, 0.108], [-0.023, 11.626, 0.191], [0.108, 0.191, 11.49]], "sites_fractional": [["O", 0.9393, 0.546, 0.4822], ["Al", 0.6273, 0.1281, 0.6821], ["O", 0.347, 0.6116, 0.2369], ["O", 0.46, 0.2474, 0.2209], ["Ti", 0.0997, 0.044, 0.5552], ["O", 0.1131, 0.6263, 0.1424], ["Ti", 0.8734, 0.753, 0.3889], ["O", 0.6609, 0.8824, 0.1743], ["Ti", 0.5725, 0.9208, 0.8165], ["O", 0.5092, 0.4179, 0.8143], ["O", 0.9582, 0.7892, 0.531], ["Ti", 0.1856, 0.6544, 0.2748], ["O", 0.106, 0.3928, 0.0547], ["Ti", 0.7343, 0.0048, 0.2505], ["O", 0.4135, 0.0999, 0.4159], ["O", 0.962, 0.9665, 0.9281], ["Ti", 0.6649, 0.6646, 0.7346], ["Ti", 0.4916, 0.1047, 0.2748], ["O", 0.4243, 0.9821, 0.2074], ["Ti", 0.4275, 0.1089, 0.9001], ["O", 0.1689, 0.9009, 0.5923], ["O", 0.2272, 0.1489, 0.555], ["O", 0.2847, 0.1658, 0.8852], ["O", 0.3065, 0.7489, 0.7229], ["O", 0.1458, 0.3405, 0.7889], ["Ti", 0.5168, 0.9906, 0.5114], ["O", 0.6628, 0.5857, 0.8792], ["O", 0.1755, 0.995, 0.7884], ["Ti", 0.0976, 0.5275, 0.5226], ["O", 0.2868, 0.3987, 0.2229], ["O", 0.6647, 0.5649, 0.1184], ["Ti", 0.8502, 0.3531, 0.014], ["O", 0.7145, 0.9489, 0.8942], ["O", 0.3088, 0.5343, 0.7147], ["O", 0.4649, 0.4818, 0.0578], ["O", 0.7864, 0.7714, 0.7293], ["O", 0.5097, 0.9834, 0.9818], ["Ti", 0.9318, 0.8229, 0.6804], ["Ti", 0.5826, 0.4681, 0.9429], ["O", 0.1317, 0.5871, 0.9011], ["O", 0.3118, 0.3787, 0.9395], ["Ti", 0.5142, 0.893, 0.1158], ["Ti", 0.8265, 0.9018, 0.9886], ["O", 0.3701, 0.3431, 0.4481], ["Al", 0.9705, 0.0334, 0.3353], ["Al", 0.1797, 0.2672, 0.6508], ["Ti", 0.8979, 0.2213, 0.5804], ["O", 0.8618, 0.9097, 0.3316], ["O", 0.0552, 0.1639, 0.9373], ["O", 0.9096, 0.5139, 0.057], ["O", 0.6856, 0.4964, 0.4486], ["Al", 0.3673, 0.6417, 0.613], ["O", 0.9016, 0.3644, 0.6551], ["O", 0.9744, 0.1196, 0.4715], ["Ti", 0.0384, 0.0551, 0.8104], ["Al", 0.1508, 0.3324, 0.1919], ["O", 0.5139, 0.4575, 0.2809], ["O", 0.5583, 0.7762, 0.8156], ["O", 0.585, 0.1433, 0.8302], ["O", 0.8396, 0.9979, 0.1104], ["Al", 0.3818, 0.2106, 0.5288], ["Ti", 0.293, 0.9043, 0.7075], ["O", 0.7508, 0.5488, 0.6631], ["Ti", 0.6504, 0.1773, 0.9958], ["Ti", 0.815, 0.4692, 0.5474], ["O", 0.9654, 0.9799, 0.68], ["O", 0.0509, 0.7652, 0.7658], ["O", 0.0453, 0.7181, 0.353], ["O", 0.926, 0.2588, 0.1212], ["O", 0.5203, 0.1609, 0.5821], ["O", 0.8397, 0.75, 0.0215], ["O", 0.7773, 0.3918, 0.2401], ["O", 0.9231, 0.3832, 0.8829], ["Ti", 0.9589, 0.1086, 0.0685], ["Ti", 0.3847, 0.3299, 0.1101], ["O", 0.3855, 0.9424, 0.5836], ["O", 0.5817, 0.658, 0.299], ["O", 0.842, 0.1288, 0.2961], ["O", 0.4095, 0.9794, 0.7986], ["O", 0.1913, 0.6633, 0.5627], ["Ti", 0.3533, 0.3993, 0.7828], ["O", 0.0401, 0.3197, 0.2981], ["Ti", 0.8839, 0.2868, 0.2987], ["Al", 0.0071, 0.4097, 0.7566], ["O", 0.3383, 0.2874, 0.6716], ["Ti", 0.1389, 0.8081, 0.4551], ["O", 0.2386, 0.2325, 0.1049], ["Ti", 0.1544, 0.6461, 0.7587], ["O", 0.6407, 0.1142, 0.1472], ["O", 0.4786, 0.2223, 0.0029], ["O", 0.4732, 0.747, 0.0844], ["O", 0.8288, 0.6482, 0.2688], ["Ti", 0.3637, 0.473, 0.3679], ["O", 0.1261, 0.3806, 0.5591], ["O", 0.4127, 0.5918, 0.4709], ["Ti", 0.8124, 0.6266, 0.1156], ["O", 0.7374, 0.7276, 0.4686], ["O", 0.6807, 0.3479, 0.9972], ["O", 0.8064, 0.1819, 0.9682], ["O", 0.0389, 0.0673, 0.1925], ["Ti", 0.4888, 0.6125, 0.1668], ["O", 0.6214, 0.039, 0.3643], ["O", 0.0909, 0.9628, 0.409], ["Al", 0.0683, 0.5379, 0.033], ["O", 0.0446, 0.1754, 0.6773], ["O", 0.5313, 0.8421, 0.4504], ["Ti", 0.6667, 0.5007, 0.2948], ["O", 0.5343, 0.6654, 0.626], ["O", 0.7726, 0.1624, 0.6492], ["O", 0.0491, 0.5433, 0.6927], ["Ti", 0.1826, 0.2753, 0.9525], ["O", 0.1915, 0.5279, 0.3805], ["O", 0.2511, 0.7846, 0.3511], ["Ti", 0.5747, 0.6966, 0.4577], ["O", 0.8393, 0.3138, 0.4575], ["O", 0.6107, 0.9761, 0.6582]]}, "run_times": ["r²SCAN and HSE06 on the channel's crystal in our DFT code (8 atoms): 279 s on 16 vCPUs (AMD EPYC).", "melt and quench of the insulator on the channel with PET-MAD, 10 runs (245 atoms): 866 to 1,718 s each on 16 vCPUs (AMD EPYC, Intel Xeon).", "r²SCAN relaxation of the stack in our DFT code, 10 runs (245 atoms): 226 to 738 s each on 16 vCPUs (AMD EPYC, Intel Xeon).", "melt, quench and vibrations of the glass with PET-MAD, on its energy's gradient, 6 runs (116 atoms): 3,878 to 4,154 s each on 4 vCPUs (AMD EPYC).", "r²SCAN relaxation of the glass in our DFT code, 6 runs (116 atoms): 166 to 371 s each on 16 vCPUs (AMD EPYC).", "levels of the glass in our DFT code, once with HSE06 and twice with dielectric-dependent PBE0, 6 runs (116 atoms): 384 to 989 s each on 16 vCPUs (AMD EPYC, Intel Xeon)."]}